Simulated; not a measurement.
{"formula": "In7Ga3Sn2", "space_group": "P2/m", "property": "plasma frequency and Fermi velocity", "method": {"name": "r²SCAN", "program": "The DFT code and BoltzTraP2 26.3.1", "known_error": "In our tests on 28 metals, its plasma frequencies missed the measured ones by 13% in the median and were mostly too high, most of all in the magnets Fe and FeSn, at 1.7 and 2.6 times the measured."}, "notes": ["BoltzTraP2 interpolated the bands from 3660 irreducible k-points. The sums over the Fermi surface are at 300 K, without spin–orbit coupling. The plasma frequency is Drude's, unscreened. All electrons are taken to have one mean free path λ, which isn't calculated. Correlations that make electrons heavier are left out.", "The remaining notes are on the crystal's structure and ground state.", "r²SCAN puts grey tin, the reference for Sn, about 0.1 eV per atom too far below white tin, the metal (against the real difference in Mehl et al., arXiv:2010.07168). So a metal's formation energy can be about 0.1 eV too high for each Sn atom, as our fit to measured intermetallics also finds, with a wide scatter. That changes its energy above the hull only where elemental Sn is a competing phase."], "caution": "The crystal's structure or ground state is in some doubt; see the notes after the results.", "structure": {"cell": {"a": 8.643, "b": 4.259, "c": 9.795, "beta": 117.15}, "sites": [["In", "1a", 0, 0, 0], ["In", "2m", 0.3198, 0, 0.7895], ["In", "2n", 0.067, 0.5, 0.79], ["In", "2n", 0.2566, 0.5, 0.5129], ["Ga", "1e", 0.5, 0.5, 0], ["Ga", "2m", 0.4649, 0, 0.3621], ["Sn", "2n", 0.3063, 0.5, 0.1676]], "relaxed_in": "r²SCAN", "starting_structure": "a calculated one from the Alexandria database"}, "values": {"plasma_frequency_eV": 5.28, "rms_fermi_velocity_1e5_m_per_s": 8.47, "resistivity_times_mean_free_path_1e-16_ohm_m2": 15.9, "lowest_plasma_frequency_eV": 4.58, "highest_plasma_frequency_eV": 6.04, "resistivity_times_mean_free_path_along_best_axis_1e-16_ohm_m2": 12.7, "resistivity_times_mean_free_path_along_worst_axis_1e-16_ohm_m2": 20.0}, "ground_state": {"method": "r²SCAN", "program": "dft", "energy_above_hull_meV_per_atom": 91, "magnetic_order": "none"}, "notes_on_the_results": {"notes": ["The plasma frequency is 6.04 eV along b, 5.14 at 9° from the normal to the bc plane and 4.58 at 9° from c, with a root mean square of 5.28. On their own k-mesh, these sums have 0.40 states per eV and atom at the Fermi level.", "The resistivity times λ is 12.7 × 10⁻¹⁶ Ω m² along b, 16.7 at 8° from the normal to the bc plane and 20.0 at 8° from c, with a harmonic mean of 15.9.", "The remaining notes are on the crystal's structure and ground state.", "The crystal's relaxation moved far from the starting structure."]}, "run_times": {"this_property": ["r²SCAN single point with band energies, 10 runs (12 atoms, 144 k-points): from 8 s (bands at 72 k-points) to 1.8 min (bands at 1,378 k-points) on 16 vCPUs, summing to 6.5 min.", "BoltzTraP2, band interpolation and Boltzmann transport, 4 runs (12 atoms): from 5 s (8 bands, 72 irreducible k-points) to 22 s (9 bands, 1,378 irreducible k-points) on 4 vCPUs (AMD EPYC), summing to 47 s.", "BoltzTraP2, band interpolation and Boltzmann transport (12 atoms, 9 bands, 3,660 irreducible k-points): 49 s on 32 vCPUs (AMD EPYC).", "Together these used 2.2 vCPU-hours."]}}